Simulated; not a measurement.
{"formula": "MgZnAl3", "space_group": "P2_1/m", "property": "plasma frequency and Fermi velocity", "method": {"name": "r²SCAN", "program": "The DFT code and BoltzTraP2 26.3.1", "known_error": "In our tests on 28 metals, its plasma frequencies missed the measured ones by 13% in the median and were mostly too high, most of all in the magnets Fe and FeSn, at 1.7 and 2.6 times the measured."}, "notes": ["BoltzTraP2 interpolated the bands from 6930 irreducible k-points. The sums over the Fermi surface are at 300 K, without spin–orbit coupling. The plasma frequency is Drude's, unscreened. All electrons are taken to have one mean free path λ, which isn't calculated. Correlations that make electrons heavier are left out."], "structure": {"cell": {"a": 5.035, "b": 5.386, "c": 6.91, "beta": 111.27}, "sites": [["Mg", "2e", 0.0704, 0.25, 0.3547], ["Zn", "2e", 0.6708, 0.25, 0.5423], ["Al", "2e", 0.0664, 0.25, 0.9024], ["Al", "4f", 0.4966, 0.5027, 0.1943]], "relaxed_in": "r²SCAN", "starting_structure": "a calculated one from the Alexandria database"}, "values": {"plasma_frequency_eV": 7.07, "rms_fermi_velocity_1e5_m_per_s": 9.24, "resistivity_times_mean_free_path_1e-16_ohm_m2": 9.8, "lowest_plasma_frequency_eV": 6.62, "highest_plasma_frequency_eV": 7.67, "resistivity_times_mean_free_path_along_best_axis_1e-16_ohm_m2": 8.5, "resistivity_times_mean_free_path_along_worst_axis_1e-16_ohm_m2": 11.3}, "ground_state": {"method": "r²SCAN", "program": "dft", "energy_above_hull_meV_per_atom": 106, "magnetic_order": "none"}, "notes_on_the_results": {"notes": ["The plasma frequency is 7.67 eV along b, 6.87 at 7° from the normal to the ab plane and 6.62 at 7° from a, with a root mean square of 7.07. On their own k-mesh, these sums have 0.39 states per eV and atom at the Fermi level.", "The resistivity times λ is 8.50 × 10⁻¹⁶ Ω m² along b, 9.97 normal to the ab plane and 11.3 along a, with a harmonic mean of 9.80."]}, "run_times": {"this_property": ["r²SCAN single point with band energies, 11 runs (10 atoms, 252 k-points): from 10 s (bands at 126 k-points) to 59 s (bands at 2,310 k-points) on 16 vCPUs, summing to 4.4 min.", "BoltzTraP2, band interpolation and Boltzmann transport, 4 runs (10 atoms, 6 bands): from 15 s (888 irreducible k-points) to 50 s (2,474 irreducible k-points) on 4 vCPUs (Intel Xeon), summing to 99 s.", "BoltzTraP2, band interpolation and Boltzmann transport (10 atoms, 6 bands, 6,930 irreducible k-points): 2.0 min on 32 vCPUs (Intel Xeon).", "Together these used 2.4 vCPU-hours."]}}